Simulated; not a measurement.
{"material": "amorphous SiO₂/largely crystalline HfO₂ with an oxide layer of 75% Li and 25% W", "family": "dipole layers between amorphous silica and largely crystalline hafnia", "design": {"dopant": "Li", "codopant": "W", "share": 25}, "added_cations_1e14_per_cm2": {"Li": 5.44, "W": 1.81}, "method": "Learned potentials made this structure. NEP89 quenched the two films, and PET-MAD relaxed them, and then, with every mass set to 25 u, melted the middle of the stack at 5000 K, held it at 3200 K for 4.5 ps, cooled it to 1400 K in 9 ps and then to 100 K, and relaxed it. r²SCAN at 500 eV (PAW, Γ point, dipole correction) then relaxed it for up to 12 steps, towards 0.12 eV/Å. Atoms tagged 0 stayed where the potentials put them, and those tagged 2 moved as one body. The undoped stacks' and crystalline oxides' values were calculated beforehand in the DFT code, with the same PAW files. A threshold shift is the vacuum step of a blank, which is the same stack with a layer of HfO₂, less this stack's.", "check_against_measurements": "This method missed its check: for six elements, differences between mean shifts were 0.32 V off, where 0.25 was allowed and predicting no change gives 0.44. That supports a large change's direction, and not its size. The other quantities are unchecked. No measured shift was compared for Li. No measured shift was compared for W.", "limits": "There is no silicon channel, gate metal or fixed charge, and the layer was put at the interface by hand. The potentials have no explicit long-range electrostatics. PET-MAD's energies favour large dipoles more than r²SCAN's do, so it probably exaggerates differences between layers. The slab's free faces can set its gap. The melt's height is fixed by an assumed volume for each oxide, which the added thickness mostly repeats.", "note": "This is one small glass. Its step scatters from glass to glass by 0.6 to 1.2 V, depending on the layer, so only the mean of many is a prediction. A state's shares are as the DFT code divides it among the atoms, and another division would give other shares.", "zero_of_the_shifts": "The blank only adds HfO₂ to HfO₂, which should shift nothing, yet its vacuum step lies 0.26 ± 0.05 V from that of the stack with no layer, for an unknown cause. So the zero of these shifts is unsure by about that much, and those from the blank were mostly more negative than the measured ones.", "threshold_shift_of_all_cells_V": {"mean": -0.741, "standard_error": 0.079, "cells": 127, "mean_from_the_stack_with_no_layer": -0.474}, "r2SCAN": {"vacuum_step_hafnia_less_silica_eV": -0.508, "slab_gap_eV": 2.706, "highest_filled_state_shares": {"O": 0.93, "Si": 0.0, "Hf": 0.05, "Li": 0.02, "W": 0.0}, "lowest_empty_state_shares": {"O": 0.4, "Si": 0.02, "Hf": 0.02, "Li": 0.01, "W": 0.55}, "threshold_shift_V": -1.1, "largest_force_left_eV_per_angstrom": 0.077, "dopants": {"Li": {"effective_coordination_number": 3.19, "oxygen_bond_angstrom": 1.921, "share_of_its_oxygens_on_Si": 0.27, "share_of_its_oxygens_on_Hf": 0.8}, "W": {"effective_coordination_number": 4.45, "oxygen_bond_angstrom": 1.827, "share_of_its_oxygens_on_Si": 0.2, "share_of_its_oxygens_on_Hf": 0.6}}, "Si_O_Si_bridges": 44, "oxygens_on_one_Si": 8, "O_O_bonds": 0}, "structure_from_the_learned_potentials": {"cell_angstrom": [10.5, 10.5, 28.0], "elements": "O O O Si O Si O Si O O O Si Si O Si O Si O O Si O O O Si Si O O O Si Si O Si O Si O Si O Si O Si O O Si O Si O O O O Si O O O O O O O O O O Si O Si O Si O O O O O Si O Hf Hf O Hf O O O O O O Hf O Hf Hf O Hf O Hf O O O O O Hf Hf Hf O O Hf O Hf O O O O Hf Hf O O O Hf O O O Hf O O Hf O O O Hf O O O O O O Hf O Hf O O O Hf O O Hf O O Hf O O O Li O O W Li Li Li O W Li O O O O Li", "tags": "11101001101000111110100100000011100101010110010010110101001111001000111022211212212212111122111211121212112121212212112221222121211121221212122111111111111111111", "positions_angstrom": [[2.814, 5.735, 9.859], [3.004, 1.428, 11.82], [4.437, 0.747, 9.748], [3.048, 6.274, 8.37], [5.784, 5.661, 9.637], [3.704, 4.766, 5.904], [3.866, 1.414, 7.415], [2.26, 0.424, 12.908], [0.066, 8.678, 11.968], [5.513, 8.206, 5.29], [7.265, 6.527, 11.588], [8.765, 9.824, 6.222], [5.03, 0.634, 8.232], [2.208, 0.648, 5.466], [1.613, 8.347, 11.555], [3.131, 0.763, 14.209], [5.594, 7.116, 8.909], [8.127, 8.841, 11.009], [8.402, 1.67, 9.767], [8.962, 6.721, 6.414], [3.641, 4.963, 12.434], [8.94, 5.704, 7.693], [10.147, 10.12, 5.378], [2.518, 5.483, 11.453], [7.987, 1.631, 8.209], [7.657, 6.452, 5.443], [0.04, 3.918, 8.85], [5.44, 9.821, 7.34], [5.764, 9.775, 5.733], [8.961, 4.293, 8.49], [2.562, 9.44, 12.285], [6.384, 9.098, 14.231], [1.891, 0.449, 9.611], [3.611, 1.467, 5.814], [2.461, 5.691, 5.301], [6.804, 8.07, 11.385], [8.666, 0.412, 7.412], [9.239, 1.855, 11.111], [1.766, 6.825, 7.548], [1.073, 9.706, 9.084], [6.324, 6.992, 7.487], [8.14, 4.543, 9.868], [3.001, 1.421, 10.186], [6.371, 1.542, 8.282], [6.106, 6.777, 5.882], [9.125, 0.439, 11.921], [8.414, 3.063, 7.56], [5.112, 5.533, 5.478], [1.678, 8.436, 9.913], [1.471, 6.856, 5.939], [5.989, 8.231, 9.998], [10.056, 9.864, 9.646], [4.819, 0.511, 5.138], [5.959, 7.79, 15.124], [8.879, 8.308, 6.818], [6.448, 4.18, 11.849], [3.632, 4.993, 7.525], [3.628, 3.132, 5.492], [2.017, 6.91, 12.07], [0.253, 2.209, 10.8], [9.509, 9.543, 11.128], [5.5, 10.369, 14.688], [1.202, 9.896, 5.884], [1.726, 8.403, 5.405], [6.919, 5.217, 10.696], [1.096, 9.805, 7.489], [4.09, 7.516, 8.568], [7.354, 10.024, 5.406], [8.645, 2.942, 12.132], [2.496, 2.892, 9.691], [1.006, 3.469, 10.1], [10.402, 6.494, 5.672], [4.111, 9.377, 22.428], [9.368, 9.372, 22.44], [5.258, 0.624, 22.862], [3.043, 9.319, 18.656], [1.726, 4.132, 19.238], [0.332, 2.372, 21.044], [3.994, 0.694, 18.856], [5.583, 5.876, 21.043], [5.254, 4.127, 22.857], [4.108, 7.37, 18.308], [4.107, 5.873, 22.428], [8.114, 2.372, 20.857], [3.669, 0.532, 16.108], [1.449, 0.624, 21.326], [7.174, 4.014, 19.238], [5.775, 7.848, 17.149], [2.286, 1.945, 16.889], [7.827, 5.877, 18.721], [0.334, 9.374, 21.045], [8.109, 5.876, 20.857], [1.511, 0.768, 19.178], [8.997, 5.032, 17.311], [4.999, 1.927, 16.597], [1.444, 7.623, 21.322], [5.493, 3.953, 16.792], [8.206, 2.168, 18.759], [6.873, 7.669, 19.191], [2.818, 0.629, 22.801], [9.574, 0.413, 14.328], [0.011, 7.618, 22.855], [2.728, 5.899, 18.731], [5.253, 7.624, 22.859], [7.966, 9.522, 14.23], [4.721, 4.558, 15.193], [8.072, 0.624, 22.819], [8.392, 9.213, 18.74], [4.108, 2.373, 22.43], [7.017, 0.571, 19.204], [2.857, 5.87, 20.839], [2.074, 9.888, 16.986], [1.445, 4.122, 21.323], [2.862, 9.385, 20.84], [7.398, 2.748, 16.928], [5.589, 9.377, 21.049], [9.169, 3.32, 15.958], [9.955, 10.045, 16.041], [2.814, 4.125, 22.796], [9.366, 2.37, 22.44], [0.329, 5.871, 21.04], [9.901, 2.651, 17.759], [8.068, 7.625, 22.813], [6.699, 4.125, 21.339], [0.011, 4.121, 22.858], [6.381, 5.848, 17.303], [2.861, 2.372, 20.839], [10.446, 4.835, 15.393], [2.815, 7.626, 22.791], [7.593, 4.419, 14.572], [0.503, 0.831, 17.26], [9.329, 7.351, 18.126], [9.363, 5.87, 22.439], [7.32, 9.157, 17.111], [8.068, 4.123, 22.813], [8.118, 9.382, 20.858], [2.944, 2.404, 18.727], [0.015, 0.621, 22.86], [1.766, 7.681, 19.266], [6.703, 0.625, 21.343], [9.451, 0.361, 18.585], [5.588, 2.374, 21.049], [6.698, 7.625, 21.34], [9.937, 7.435, 15.404], [4.06, 4.197, 18.192], [5.68, 2.407, 13.586], [4.554, 5.916, 13.908], [10.451, 1.903, 15.436], [0.728, 0.55, 13.241], [10.32, 6.227, 16.566], [4.815, 0.773, 13.2], [3.969, 3.625, 13.689], [6.491, 1.315, 15.46], [1.538, 6.248, 17.085], [7.201, 3.255, 13.312], [5.614, 0.485, 18.052], [6.019, 8.68, 12.649], [8.133, 1.928, 14.419], [1.177, 4.542, 11.29], [4.596, 9.508, 17.144], [8.662, 8.727, 15.794]]}, "structure_after_r2SCAN": {"cell_angstrom": [10.5, 10.5, 28.0], "elements": "O O O Si O Si O Si O O O Si Si O Si O Si O O Si O O O Si Si O O O Si Si O Si O Si O Si O Si O Si O O Si O Si O O O O Si O O O O O O O O O O Si O Si O Si O O O O O Si O Hf Hf O Hf O O O O O O Hf O Hf Hf O Hf O Hf O O O O O Hf Hf Hf O O Hf O Hf O O O O Hf Hf O O O Hf O O O Hf O O Hf O O O Hf O O O O O O Hf O Hf O O O Hf O O Hf O O Hf O O O Li O O W Li Li Li O W Li O O O O Li", "tags": "11101001101000111110100100000011100101010110010010110101001111001000111022211212212212111122111211121212112121212212112221222121211121221212122111111111111111111", "positions_angstrom": [[2.816, 5.691, 9.841], [3.034, 1.39, 11.81], [4.45, 0.712, 9.741], [3.048, 6.274, 8.37], [5.76, 5.6, 9.613], [3.704, 4.766, 5.904], [3.866, 1.414, 7.415], [2.345, 0.308, 12.85], [0.133, 8.603, 11.956], [5.513, 8.206, 5.29], [7.109, 6.402, 11.652], [8.765, 9.824, 6.222], [5.03, 0.634, 8.232], [2.208, 0.648, 5.466], [1.663, 8.25, 11.51], [3.242, 0.518, 14.155], [5.591, 7.071, 8.912], [8.234, 8.568, 11.005], [8.402, 1.626, 9.758], [8.962, 6.721, 6.414], [3.703, 4.873, 12.38], [8.94, 5.704, 7.693], [10.147, 10.12, 5.378], [2.552, 5.396, 11.436], [7.987, 1.631, 8.209], [7.657, 6.452, 5.443], [0.04, 3.918, 8.85], [5.44, 9.821, 7.34], [5.764, 9.775, 5.733], [8.961, 4.293, 8.49], [2.646, 9.348, 12.174], [6.493, 8.955, 14.213], [1.932, 0.336, 9.645], [3.611, 1.467, 5.814], [2.461, 5.691, 5.301], [6.819, 7.973, 11.384], [8.666, 0.412, 7.412], [9.273, 1.748, 11.085], [1.766, 6.825, 7.548], [1.087, 9.632, 9.078], [6.324, 6.992, 7.487], [8.134, 4.546, 9.86], [3.01, 1.365, 10.184], [6.371, 1.542, 8.282], [6.106, 6.777, 5.882], [9.118, 0.311, 11.861], [8.414, 3.063, 7.56], [5.112, 5.533, 5.478], [1.673, 8.326, 9.864], [1.471, 6.856, 5.939], [6.027, 8.181, 9.989], [10.063, 9.772, 9.622], [4.819, 0.511, 5.138], [6.042, 7.606, 15.027], [8.879, 8.308, 6.818], [6.466, 3.988, 11.794], [3.632, 4.993, 7.525], [3.628, 3.132, 5.492], [2.043, 6.818, 12.054], [0.273, 2.107, 10.724], [9.54, 9.41, 11.104], [5.641, 10.221, 14.739], [1.202, 9.896, 5.884], [1.726, 8.403, 5.405], [6.862, 5.109, 10.702], [1.096, 9.805, 7.489], [4.09, 7.516, 8.568], [7.354, 10.024, 5.406], [8.722, 2.843, 12.111], [2.49, 2.812, 9.636], [1.013, 3.398, 10.073], [10.402, 6.494, 5.672], [4.247, 9.148, 22.333], [9.504, 9.143, 22.345], [5.394, 0.395, 22.767], [3.168, 9.059, 18.564], [1.848, 3.9, 19.143], [0.468, 2.143, 20.948], [4.093, 0.455, 18.76], [5.719, 5.647, 20.948], [5.39, 3.897, 22.762], [4.239, 7.129, 18.223], [4.243, 5.644, 22.332], [8.25, 2.143, 20.762], [3.81, 0.309, 16.063], [1.585, 0.395, 21.23], [7.298, 3.79, 19.141], [5.904, 7.624, 17.072], [2.395, 1.726, 16.796], [7.957, 5.642, 18.624], [0.471, 9.144, 20.95], [8.245, 5.646, 20.761], [1.611, 0.586, 19.086], [9.148, 4.82, 17.24], [5.089, 1.746, 16.582], [1.58, 7.393, 21.226], [5.603, 3.765, 16.712], [8.322, 1.94, 18.663], [7.01, 7.443, 19.089], [2.954, 0.399, 22.705], [9.678, 0.249, 14.252], [0.147, 7.389, 22.76], [2.855, 5.655, 18.639], [5.39, 7.395, 22.763], [8.077, 9.33, 14.169], [4.798, 4.388, 15.135], [8.208, 0.395, 22.723], [8.509, 8.996, 18.642], [4.244, 2.144, 22.335], [7.15, 0.329, 19.103], [2.993, 5.641, 20.743], [2.204, 9.664, 16.909], [1.581, 3.893, 21.228], [2.999, 9.156, 20.745], [7.509, 2.538, 16.842], [5.725, 9.148, 20.953], [9.283, 3.139, 15.886], [10.11, 9.841, 15.918], [2.95, 3.896, 22.701], [9.502, 2.14, 22.344], [0.465, 5.642, 20.944], [10.007, 2.43, 17.676], [8.205, 7.395, 22.718], [6.835, 3.895, 21.244], [0.147, 3.892, 22.762], [6.519, 5.629, 17.207], [2.997, 2.142, 20.744], [10.543, 4.641, 15.297], [2.951, 7.397, 22.695], [7.64, 4.255, 14.54], [0.631, 0.618, 17.168], [9.469, 7.137, 17.995], [9.499, 5.641, 22.344], [7.457, 8.927, 17.0], [8.204, 3.894, 22.718], [8.254, 9.152, 20.762], [3.071, 2.182, 18.629], [0.151, 0.392, 22.765], [1.891, 7.451, 19.172], [6.839, 0.396, 21.247], [9.574, 0.122, 18.472], [5.724, 2.145, 20.954], [6.834, 7.396, 21.245], [10.129, 7.249, 15.292], [4.183, 4.002, 18.116], [5.74, 2.212, 13.534], [4.66, 5.782, 13.883], [10.543, 1.72, 15.348], [0.805, 0.463, 13.126], [10.457, 6.042, 16.472], [4.948, 0.55, 13.218], [4.041, 3.483, 13.612], [6.622, 1.174, 15.489], [1.677, 6.022, 16.986], [7.252, 3.085, 13.279], [5.722, 0.262, 17.998], [6.07, 8.693, 12.611], [8.198, 1.745, 14.329], [1.22, 4.438, 11.283], [4.73, 9.276, 17.09], [8.826, 8.515, 15.694]]}, "run_times": ["melt and quench of 2 cells with the learned potential PET-MAD, 64 runs (161 atoms): 2,930 to 5,419 s each on 4 vCPUs (AMD EPYC, Intel Xeon).", "r²SCAN relaxation, 127 runs (161 atoms): 95 to 744 s each on 16 vCPUs (AMD EPYC, Intel Xeon).", "HSE06 single point, 4 runs (161 atoms): 447 to 603 s each on 16 vCPUs (AMD EPYC, Intel Xeon)."]}